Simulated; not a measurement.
{"formula": "Ca3BiP", "space_group": "C2/c", "property": "orbital make-up of the electronic states", "method": {"name": "r²SCAN+rVV10, with Löwdin's projections of the states", "program": "our DFT code", "known_error": "In our tests on 61 crystals, our DFT code and VASP agreed within 0.05 eV on a centre and 1 point on a share nine times in ten, but another choice of orbitals often changes a share by 10 to 60% of itself, and typically moves a centre by 0.1 eV, or by 0.3 for an early metal's d and 0.7 for a metal's p."}, "notes": ["Our DFT code projects the states on free atoms' orbitals, made orthogonal by Löwdin's method, and our own script averages over energy, so counts and shares are approximate.", "A shell's centre is the mean energy of the middle 80% of its filled states, over all its element's atoms, and its marks are the means around their 10% and 90% points. Its count includes its share of the bonds, so a formally empty shell has one too.", "Energies are from the valence-band top, and states are counted down to −17 eV. A shell may have gaps between its marks, so its centre is a mean and needn't be a level. Weight in a distant band can pull a mark far out, and the centre too.", "The shares of the highest filled and the lowest empty state are means over any states that are degenerate with them. Those within 0.3 eV can differ, since a flatter band nearby can outweigh that state.", "The rest of the states lies in shells that aren't named, such as most elements' outer s, or in no orbital, as between the atoms. At the lowest empty state it is so large that the named shells are a poor description. Most metals' empty p shells aren't projected on, so their neighbours' counts and shares take in part of that weight.", "The empty d shell of Ca is projected on for the shares, and not for the counts.", "The d shell of Ca is wide enough to take in part of the neighbours' states, so its weight in the filled states can be too high.", "These states are calculated without spin–orbit coupling, which would split Bi 6p.", "The remaining notes are on the crystal's structure and ground state.", "Without spin–orbit coupling, the gap in r²SCAN+rVV10 of a compound of Pb, Bi or Po can be far wider than the real one, as it is in PbTe and Bi₂Te₃.", "With spin–orbit coupling a gap in r²SCAN+rVV10 is usually too narrow, so it needn't be nearer the real one than the gap without."], "caution": "The crystal's structure or ground state is in some doubt; see the notes after the results.", "values": {"filled_shells": {"Bi 6s": {"electrons_per_atom": 1.8, "centre_eV": -9.65, "lower_mark_eV": -9.8, "upper_mark_eV": -9.4}, "Bi 6p": {"electrons_per_atom": 4.9, "centre_eV": -1.02, "lower_mark_eV": -2.3, "upper_mark_eV": -0.4}, "P 3p": {"electrons_per_atom": 5.0, "centre_eV": -1.6, "lower_mark_eV": -2.5, "upper_mark_eV": -0.6}}, "shares_within_0.3_eV_of_the_valence_band_top_percent": {"Bi 6p": 53, "P 3p": 23, "Ca 3d": 21, "the rest": 2}, "shares_within_0.3_eV_of_the_conduction_band_bottom_percent": {"Ca 3d": 55, "Bi 6s": 6, "Bi 6p": 2, "P 3p": 1, "the rest": 35}, "shares_of_the_highest_filled_state_percent": {"Bi 6p": 50, "P 3p": 29, "Ca 3d": 20, "the rest": 1}, "shares_of_the_lowest_empty_state_percent": {"Ca 3d": 29, "Bi 6s": 16, "Bi 6p": 1, "the rest": 54}}, "structure": {"cell": {"a": 13.306, "b": 7.585, "c": 13.103, "beta": 109.11}, "sites": [["Ca", "8f", 0.0771, 0.2338, 0.0764], ["Ca", "8f", 0.1493, 0.4703, 0.8309], ["Ca", "8f", 0.1596, 0.0326, 0.3642], ["Bi", "8f", 0.1328, 0.2096, 0.6295], ["P", "4c", 0.25, 0.25, 0], ["P", "4e", 0, 0.2682, 0.25]], "relaxed_in": "r²SCAN+rVV10", "starting_structure": "a calculated one from the Alexandria database"}, "ground_state": {"method": "r²SCAN+rVV10", "program": "our DFT code", "energy_above_hull_meV_per_atom": 23, "magnetic_order": "none"}, "notes_on_the_results": {"notes": ["The remaining notes are on the crystal's structure and ground state.", "The crystal lies 23 meV per atom above another structure of this formula, one from OQMD in space group Pnma."]}, "run_times": {"this_property": ["Our DFT code, r²SCAN+rVV10 single point with density of states, 2 runs (20 atoms, 48 k-points, 405-point k-mesh for the density of states): 64 to 65 s each on 16 vCPUs (AMD EPYC).", "Of these, the runs added for the analysis of the shells (methods run: r²SCAN+rVV10) used 17 vCPU-minutes.", "Of these, the runs added for the analysis of the band edges (methods run: r²SCAN+rVV10) used 17 vCPU-minutes.", "A calculation may also rest on runs that weren't added for it."]}}